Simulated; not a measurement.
{"formula": "Al2Te5", "space_group": "C2/m", "property": "effective masses", "method": {"name": "r²SCAN+rVV10 without spin–orbit coupling or phonons, as the bare bands' conductivity masses, averaged over each edge's carriers at 300 K", "program": "The DFT code and BoltzTraP2 26.3.1", "known_error": "In our tests against HSE06 with spin–orbit coupling, r²SCAN's mean masses were 8% off for the electrons of 12 semiconductors and 13% off for the holes of nine, which were mostly too light."}, "notes": ["A carrier's mass is the harmonic mean over directions.", "The distance to the next band is the least at one k-point, among the states within 0.1 eV of the edge.", "Spin–orbit coupling on its heavy atoms can change the masses markedly.", "Coordinates of k are in the reciprocal axes of the conventional cell.", "The remaining notes are on the crystal's structure and ground state.", "Without spin–orbit coupling, a narrow gap in r²SCAN+rVV10 of a compound of Sb, Te, Hg or Tl can be too wide as well as too narrow."], "caution": "Some of these results are doubtful; see the notes after them.", "structure": {"cell": {"a": 13.706, "b": 4.168, "c": 9.944, "beta": 126.8}, "sites": [["Al", "4i", 0.3726, 0, 0.5972], ["Te", "2a", 0, 0, 0], ["Te", "4i", 0.182, 0, 0.607], ["Te", "4i", 0.4116, 0, 0.1242]], "relaxed_in": "r²SCAN+rVV10", "starting_structure": "a calculated one from the Materials Project"}, "values": {"electron_mass_mₑ": 0.45, "electron_masses_by_direction_mₑ": {"along b": 0.29, "at 12° from the normal to the bc plane": 0.36, "at 12° from c": 2.0}, "electron_mass_within_layers_mₑ": 0.44, "electron_density_of_states_mass_mₑ": 0.61, "effective_density_of_conduction_states_at_300_K_per_cm3": 1.2e+19, "conduction_bottom_at": "zone-boundary point k = (1, 0, −0.5)", "distance_to_the_next_conduction_band_eV": 0.34, "hole_mass_mₑ": 0.51, "hole_masses_by_direction_mₑ": {"along b": 0.27, "at 4° from c": 0.71, "at 4° from the normal to the bc plane": 1.4}, "hole_mass_within_layers_mₑ": 0.41, "hole_density_of_states_mass_mₑ": 1.3, "effective_density_of_valence_states_at_300_K_per_cm3": 3.7e+19, "valence_top_at": "zone-boundary point k = (0, 0, 0.5)", "distance_to_the_next_valence_band_eV": 0.23}, "ground_state": {"method": "r²SCAN+rVV10", "program": "dft", "energy_above_hull_meV_per_atom": 0, "magnetic_order": "none"}, "notes_on_the_results": {"notes": ["HSE06 puts the valence top near k = (0, 0.16, 0), so the holes' masses may differ from these."]}, "run_times": {"this_property": ["r²SCAN+rVV10 single point with band energies, 2 runs (7 atoms, 48 k-points): 9 s (bands at 33 k-points) and 14 s (bands at 69 k-points) on 4 vCPUs (AMD EPYC).", "r²SCAN+rVV10 single point with band energies, 4 runs (7 atoms, 48 k-points): from 8 s (bands at 277 k-points) to 20 s (bands at 320 k-points) on 16 vCPUs (AMD EPYC), summing to 53 s.", "BoltzTraP2, band interpolation and Boltzmann transport (7 atoms, 4 bands, 605 irreducible k-points): 22 s on 4 vCPUs (Intel Xeon).", "Together these used 17 vCPU-minutes."]}}